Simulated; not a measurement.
{"material": "amorphous SiO₂/largely crystalline HfO₂ with an oxide layer of 75% Dy and 25% Tl", "family": "dipole layers between amorphous silica and largely crystalline hafnia", "design": {"dopant": "Tl", "codopant": "Dy", "share": 75}, "added_cations_1e14_per_cm2": {"Dy": 5.44, "Tl": 1.81}, "method": "Learned potentials made this structure. NEP89 quenched the two films, and PET-MAD relaxed them, and then, with every mass set to 25 u, melted the middle of the stack at 5000 K, held it at 3200 K for 4.5 ps, cooled it to 1400 K in 9 ps and then to 100 K, and relaxed it. r²SCAN in our DFT code at 500 eV (PAW, Γ point, dipole correction) then relaxed it for up to 12 steps, towards 0.12 eV/Å. Atoms tagged 0 stayed where the potentials put them, and those tagged 2 moved as one body. The undoped stacks' and crystalline oxides' values were calculated beforehand in our DFT code, with the same PAW files. A threshold shift is the vacuum step of a blank, which is the same stack with a layer of HfO₂, less this stack's. The learned potential is poor for open 4f shells, so it melted Y in place of Dy, and only the DFT relaxation tells the two apart. There Dy is trivalent, with its 4f electrons held in the core, so their levels are left out of the gap.", "check_against_measurements": "This method missed its check: for six elements, differences between mean shifts were 0.32 V off, where 0.25 was allowed and predicting no change gives 0.44. That supports a large change's direction, and not its size. The other quantities are unchecked. Measured with Dy alone, in other stacks: about −0.25 V from a 1 nm cap, of which an unknown share reached the interface (Van Elshocht et al., Journal of Vacuum Science and Technology B 27, 209, 2009). No measured shift was compared for Tl.", "limits": "There is no silicon channel, gate metal or fixed charge, and the layer was put at the interface by hand. The potentials have no explicit long-range electrostatics. PET-MAD's energies favour large dipoles more than r²SCAN's do, so it probably exaggerates differences between layers. The slab's free faces can set its gap. The melt's height is fixed by an assumed volume for each oxide, which the added thickness mostly repeats.", "note": "This is one small glass. Its step scatters from glass to glass by 0.6 to 1.2 V, depending on the layer, so only the mean of many is a prediction. A state's shares are as our DFT code divides it among the atoms, and another division would give other shares.", "caution": "Some of these results are doubtful; see the notes after them.", "zero_of_the_shifts": "The blank only adds HfO₂ to HfO₂, which should shift nothing, yet its vacuum step lies 0.26 ± 0.05 V from that of the stack with no layer, for an unknown cause. So the zero of these shifts is unsure by about that much, and those from the blank were mostly more negative than the measured ones.", "threshold_shift_of_all_cells_V": {"mean": -0.504, "standard_error": 0.078, "cells": 124, "mean_from_the_stack_with_no_layer": -0.222}, "r2SCAN": {"vacuum_step_hafnia_less_silica_eV": -0.531, "slab_gap_eV": 4.198, "highest_filled_state_shares": {"O": 0.95, "Si": 0.0, "Hf": 0.05, "Dy": 0.0, "Tl": 0.0}, "lowest_empty_state_shares": {"O": 0.4, "Si": 0.01, "Hf": 0.07, "Dy": 0.04, "Tl": 0.48}, "threshold_shift_V": -0.242, "largest_force_left_eV_per_angstrom": 0.079, "dopants": {"Dy": {"effective_coordination_number": 4.86, "oxygen_bond_angstrom": 2.235, "share_of_its_oxygens_on_Si": 0.5, "share_of_its_oxygens_on_Hf": 0.65}, "Tl": {"effective_coordination_number": 4.98, "oxygen_bond_angstrom": 2.827, "share_of_its_oxygens_on_Si": 0.77, "share_of_its_oxygens_on_Hf": 0.38}}, "Si_O_Si_bridges": 41, "oxygens_on_one_Si": 15, "O_O_bonds": 0}, "structure_from_the_learned_potentials": {"cell_angstrom": [10.5, 10.5, 29.0], "elements": "O O O O O O Si O O O O Si O Si O O O O O O Si Si O O O Si O O Si Si O O Si O O O Si Si O O O Si O Si O Si O O O O O Si Si Si O O Si Si O Si O Si O Si O O O Si O O O Si O O O Hf O O O Hf Hf Hf O O O Hf Hf O O O O O O O O O O O Hf O O Hf O Hf O Hf O O Hf Hf O O Hf O O Hf Hf Hf O O O O O Hf Hf Hf O O O O O O Hf O O O Hf Hf O O Hf Hf O O O Dy O O O O O Dy Dy Dy Tl O O O Dy Tl O Dy", "tags": "100011010110110101000100011010111101001101001011100110001101101100100010121122221211212212122221111112212112212121122112222121111212211211122212111111111111111111", "positions_angstrom": [[1.792, 6.765, 13.917], [0.661, 9.747, 8.065], [6.392, 0.08, 5.8], [7.056, 6.276, 7.69], [9.52, 0.251, 11.239], [6.787, 4.316, 9.716], [3.548, 4.322, 8.312], [4.734, 10.135, 16.272], [1.014, 5.761, 5.442], [1.178, 9.517, 10.591], [8.568, 8.784, 10.058], [2.032, 4.522, 5.741], [4.958, 4.015, 11.49], [6.983, 9.208, 9.79], [0.21, 8.219, 5.947], [8.698, 1.79, 9.227], [8.786, 9.761, 6.79], [3.693, 5.351, 9.555], [6.623, 9.384, 8.214], [3.448, 2.837, 8.959], [7.683, 5.137, 8.621], [6.167, 9.942, 15.493], [4.848, 4.446, 7.342], [6.923, 8.059, 5.864], [3.56, 4.6, 5.089], [10.318, 6.13, 9.437], [4.128, 8.952, 12.225], [0.083, 6.417, 7.853], [1.477, 10.439, 9.285], [8.781, 2.547, 7.814], [6.6, 10.487, 10.686], [2.59, 5.322, 11.901], [3.089, 10.129, 16.229], [2.608, 1.049, 15.592], [0.452, 0.403, 5.686], [1.506, 2.988, 12.174], [10.4, 6.648, 6.243], [6.131, 1.59, 6.367], [0.576, 4.799, 10.074], [10.014, 8.545, 12.471], [1.228, 3.154, 5.292], [1.756, 5.255, 13.28], [7.602, 1.926, 6.927], [0.953, 1.858, 6.253], [0.137, 7.395, 10.354], [5.069, 4.354, 5.736], [8.732, 5.877, 9.62], [4.793, 6.493, 11.874], [6.963, 2.508, 11.856], [2.431, 1.623, 6.862], [10.278, 2.245, 7.307], [9.836, 1.569, 10.357], [5.393, 8.002, 11.828], [3.51, 1.493, 8.055], [5.62, 2.829, 5.415], [5.017, 1.381, 7.521], [10.03, 8.922, 10.877], [6.63, 4.003, 11.368], [8.871, 6.285, 5.757], [4.021, 5.291, 11.158], [0.805, 1.377, 9.663], [7.275, 6.494, 6.098], [6.227, 0.209, 14.108], [0.414, 3.949, 11.478], [2.263, 4.556, 7.353], [8.531, 4.134, 7.682], [5.958, 8.052, 10.286], [10.399, 9.663, 6.619], [6.222, 5.468, 5.343], [3.064, 0.186, 8.864], [0.155, 5.083, 12.719], [7.186, 9.444, 6.679], [7.488, 10.42, 16.382], [4.092, 10.291, 23.899], [0.333, 9.343, 19.498], [0.854, 5.431, 18.58], [9.328, 2.644, 21.897], [7.588, 7.851, 23.853], [7.594, 10.294, 23.901], [5.839, 3.892, 23.481], [7.566, 5.349, 18.525], [7.59, 1.233, 22.376], [7.838, 6.561, 20.198], [6.122, 6.638, 17.774], [4.089, 2.598, 23.848], [7.634, 0.542, 18.302], [4.094, 6.478, 22.375], [9.341, 0.114, 22.087], [0.636, 4.016, 20.08], [4.088, 5.041, 23.907], [9.169, 6.922, 17.945], [2.334, 2.638, 21.896], [0.594, 5.038, 23.911], [9.336, 7.892, 21.896], [5.843, 0.115, 22.084], [10.144, 9.557, 16.729], [8.659, 6.796, 15.097], [6.73, 8.046, 12.774], [2.245, 2.72, 19.727], [0.55, 6.782, 20.09], [3.978, 6.844, 20.133], [5.843, 9.143, 23.473], [5.837, 2.641, 21.893], [4.275, 5.933, 18.44], [7.589, 5.043, 23.911], [9.502, 2.864, 19.77], [9.578, 4.346, 18.152], [0.584, 2.596, 23.852], [9.338, 3.893, 23.486], [5.916, 2.675, 19.81], [5.842, 5.362, 22.091], [2.366, 7.019, 17.99], [7.591, 6.481, 22.381], [4.053, 1.843, 20.182], [7.71, 3.808, 19.856], [2.345, 9.14, 23.474], [0.595, 6.475, 22.378], [9.264, 7.942, 19.774], [7.585, 1.313, 20.229], [2.35, 7.887, 21.889], [7.583, 2.6, 23.854], [4.098, 7.849, 23.847], [9.342, 5.366, 22.099], [0.586, 0.291, 18.117], [4.091, 1.229, 22.374], [2.322, 6.817, 15.905], [2.718, 4.497, 18.697], [7.387, 5.1, 12.294], [0.587, 1.42, 20.225], [0.599, 7.846, 23.845], [8.032, 9.11, 18.634], [2.342, 5.36, 22.088], [9.342, 9.144, 23.479], [5.499, 4.407, 18.891], [6.601, 8.363, 15.613], [0.592, 10.287, 23.904], [8.592, 8.386, 16.588], [1.466, 2.155, 14.111], [1.694, 1.976, 18.011], [2.339, 0.112, 22.085], [0.59, 1.228, 22.378], [2.34, 3.892, 23.481], [1.523, 0.406, 13.24], [5.844, 7.89, 21.889], [7.442, 4.687, 16.52], [6.233, 6.236, 15.604], [6.022, 1.646, 18.114], [9.679, 2.927, 11.231], [2.483, 9.892, 17.761], [9.354, 1.515, 18.173], [2.222, 4.206, 14.404], [1.996, 8.944, 12.881], [2.329, 8.369, 19.713], [8.55, 6.848, 12.812], [4.362, 2.758, 16.403], [10.272, 2.684, 14.886], [2.602, 8.805, 15.361], [4.077, 6.004, 16.191], [7.557, 0.607, 12.44], [4.275, 1.188, 11.591], [0.811, 5.617, 16.5], [9.535, 4.492, 15.843]]}, "structure_after_r2SCAN": {"cell_angstrom": [10.5, 10.5, 29.0], "elements": "O O O O O O Si O O O O Si O Si O O O O O O Si Si O O O Si O O Si Si O O Si O O O Si Si O O O Si O Si O Si O O O O O Si Si Si O O Si Si O Si O Si O Si O O O Si O O O Si O O O Hf O O O Hf Hf Hf O O O Hf Hf O O O O O O O O O O O Hf O O Hf O Hf O Hf O O Hf Hf O O Hf O O Hf Hf Hf O O O O O Hf Hf Hf O O O O O O Hf O O O Hf Hf O O Hf Hf O O O Dy O O O O O Dy Dy Dy Tl O O O Dy Tl O Dy", "tags": "100011010110110101000100011010111101001101001011100110001101101100100010121122221211212212122221111112212112212121122112222121111212211211122212111111111111111111", "positions_angstrom": [[1.699, 7.03, 13.584], [0.661, 9.747, 8.065], [6.392, 0.08, 5.8], [7.056, 6.276, 7.69], [9.582, 0.204, 11.033], [6.718, 4.358, 9.673], [3.548, 4.322, 8.312], [4.931, 10.334, 15.939], [1.014, 5.761, 5.442], [1.215, 9.504, 10.535], [8.544, 8.696, 10.085], [2.032, 4.522, 5.741], [4.845, 4.185, 11.466], [7.007, 9.286, 9.809], [0.21, 8.219, 5.947], [8.719, 1.843, 9.238], [8.786, 9.761, 6.79], [3.672, 5.442, 9.452], [6.623, 9.384, 8.214], [3.448, 2.837, 8.959], [7.683, 5.137, 8.621], [6.342, 10.228, 15.118], [4.848, 4.446, 7.342], [6.923, 8.059, 5.864], [3.56, 4.6, 5.089], [10.292, 6.128, 9.42], [4.109, 9.145, 12.221], [0.083, 6.417, 7.853], [1.504, 10.445, 9.253], [8.781, 2.547, 7.814], [6.793, 10.614, 10.678], [2.388, 5.428, 11.642], [3.291, 10.381, 15.865], [2.895, 1.273, 15.131], [0.452, 0.403, 5.686], [1.56, 3.06, 12.018], [10.4, 6.648, 6.243], [6.131, 1.59, 6.367], [0.455, 4.724, 9.972], [10.018, 8.66, 12.413], [1.228, 3.154, 5.292], [1.66, 5.486, 13.073], [7.602, 1.926, 6.927], [0.953, 1.858, 6.253], [0.111, 7.378, 10.364], [5.069, 4.354, 5.736], [8.701, 5.896, 9.637], [4.513, 6.67, 11.781], [6.821, 2.657, 11.829], [2.431, 1.623, 6.862], [10.278, 2.245, 7.307], [9.923, 1.574, 10.275], [5.281, 8.085, 11.88], [3.51, 1.493, 8.055], [5.62, 2.829, 5.415], [5.017, 1.381, 7.521], [10.049, 8.968, 10.819], [6.5, 4.136, 11.318], [8.871, 6.285, 5.757], [3.881, 5.414, 11.06], [0.879, 1.414, 9.597], [7.275, 6.494, 6.098], [6.238, 0.288, 13.634], [0.379, 3.952, 11.419], [2.263, 4.556, 7.353], [8.531, 4.134, 7.682], [5.977, 8.188, 10.402], [10.399, 9.663, 6.619], [6.222, 5.468, 5.343], [3.064, 0.186, 8.864], [0.055, 5.139, 12.592], [7.186, 9.444, 6.679], [7.649, 10.967, 15.788], [4.226, 10.731, 23.38], [0.46, 9.748, 19.008], [0.947, 5.819, 18.135], [9.463, 3.084, 21.379], [7.723, 8.291, 23.335], [7.728, 10.733, 23.383], [5.974, 4.332, 22.963], [7.643, 5.737, 18.064], [7.725, 1.673, 21.858], [7.974, 6.991, 19.685], [6.226, 7.022, 17.325], [4.224, 3.038, 23.33], [7.773, 0.935, 17.748], [4.229, 6.918, 21.857], [9.476, 0.554, 21.569], [0.75, 4.394, 19.582], [4.223, 5.481, 23.388], [9.401, 7.308, 17.478], [2.469, 3.078, 21.378], [0.729, 5.478, 23.392], [9.471, 8.332, 21.377], [5.978, 0.555, 21.566], [10.36, 9.954, 16.202], [8.808, 7.042, 14.652], [6.5, 7.824, 12.944], [2.378, 3.114, 19.192], [0.686, 7.206, 19.615], [4.108, 7.24, 19.644], [5.978, 9.583, 22.955], [5.971, 3.081, 21.375], [4.411, 6.304, 17.965], [7.724, 5.483, 23.392], [9.599, 3.258, 19.26], [9.655, 4.735, 17.703], [0.719, 3.036, 23.333], [9.473, 4.333, 22.967], [6.041, 3.042, 19.291], [5.977, 5.802, 21.573], [2.491, 7.376, 17.514], [7.726, 6.921, 21.863], [4.181, 2.239, 19.677], [7.808, 4.205, 19.395], [2.479, 9.58, 22.955], [0.729, 6.915, 21.86], [9.409, 8.369, 19.278], [7.723, 1.706, 19.692], [2.485, 8.327, 21.371], [7.718, 3.04, 23.335], [4.233, 8.289, 23.328], [9.477, 5.806, 21.58], [0.716, 0.694, 17.638], [4.225, 1.669, 21.855], [2.463, 7.035, 15.504], [2.832, 4.884, 18.22], [7.291, 5.205, 12.221], [0.721, 1.829, 19.695], [0.734, 8.286, 23.327], [8.212, 9.507, 18.055], [2.477, 5.8, 21.57], [9.476, 9.584, 22.96], [5.614, 4.772, 18.398], [6.906, 8.724, 15.383], [0.727, 10.727, 23.386], [8.871, 8.694, 16.104], [1.479, 2.318, 13.946], [1.85, 2.347, 17.468], [2.474, 0.552, 21.566], [0.724, 1.668, 21.86], [2.475, 4.332, 22.963], [1.141, 0.577, 13.176], [5.978, 8.33, 21.371], [7.53, 5.062, 16.071], [6.37, 6.632, 15.076], [6.148, 2.036, 17.581], [9.684, 2.824, 11.297], [2.648, 10.252, 17.372], [9.486, 1.902, 17.66], [2.213, 4.496, 14.192], [1.928, 9.195, 12.805], [2.461, 8.762, 19.211], [8.52, 6.972, 12.454], [4.779, 3.102, 15.694], [10.292, 2.9, 14.659], [2.756, 9.045, 15.032], [4.24, 6.279, 15.732], [7.817, 0.95, 12.35], [4.457, 1.218, 11.693], [0.89, 5.947, 16.087], [9.611, 4.819, 15.418]]}, "notes_on_the_results": {"known_limit": "Where our DFT code holds a lanthanide's 4f shell in the core, it uses pslibrary's PAW files with an added f projector. That projector was set by agreement with VASP, so a repeat in VASP isn't wholly independent. "}, "run_times": ["melt and quench of 2 cells with the learned potential PET-MAD, 64 runs (162 atoms): 2,609 to 7,715 s each on 4 vCPUs (AMD EPYC, Intel Xeon).", "r²SCAN relaxation in our DFT code, 124 runs (162 atoms): 99 to 851 s each on 16 vCPUs (AMD EPYC, Intel Xeon).", "HSE06 single point in our DFT code, 4 runs (162 atoms): 441 to 795 s each on 16 vCPUs (AMD EPYC, Intel Xeon)."]}